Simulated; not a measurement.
{"formula": "Rh2FeAl", "space_group": "Fm-3m", "property": "optical response and colour of a metal", "method": {"name": "r²SCAN", "program": "dft", "known_error": "In our tests on 21 metals, its reflectance near 633 nm missed the measured one by 4 percentage points in the median, but by 19 to 28 in copper, TiN and AuAl₂, and in an earlier test by 38 in VN."}, "notes": ["The spectrum is that of independent particles, without local fields or spin–orbit coupling. The free electrons' damping isn't calculated, but taken as 0.1 eV. The transitions between bands are smeared by 0.1 eV, and their lifetimes, which would smooth peaks and dips, are left out.", "A reflectance is a flat surface's at normal incidence, and the colour is that of its mirror reflection in daylight. They and ε are means over polarisations. The film is free-standing and has that mean ε, and the sunlight is AM1.5G. The sphere is far smaller than the wavelength, and a value for a range is a mean over photon energy.", "These are the figures of the magnetic order that is given, and can change much with that order. The plasma energy and colour can be far off if the moments are false.", "The lowest plasmon is taken as the first energy at which ε₁ rises through zero with an ε₂ under 2, or under 5 if that zero is sharp. The strongest peak of energy loss can lie far higher. Over 8 eV ε₁ often grazes zero, so the plasmon can be many eV wide, and another zero could have counted. Its energy hasn't been tested against measurement.", "The remaining notes are on the crystal's structure and ground state.", "r²SCAN can give a metal moments that are too large, or that the real one lacks, and can choose the wrong order."], "structure": {"cell": {"a": 5.974}, "sites": [["Rh", "8c", 0.25, 0.25, 0.25], ["Fe", "4a", 0, 0, 0], ["Al", "4b", 0.5, 0.5, 0.5]], "relaxed_in": "r²SCAN", "starting_structure": "a calculated one from the Open Quantum Materials Database"}, "values": {"unscreened_plasma_energy_of_free_electrons_eV": 4.47, "lowest_plasmon_eV": 19.03, "interband_onset_eV": null, "reflectance_percent": {"450 nm": 55, "550 nm": 56, "633 nm": 52, "650 nm": 52}, "permittivity_at_633_nm": {"ε1": 11, "ε2": 24}, "interband_ε2": {"0.5 eV": 8.3, "0.75 eV": 14, "1 eV": 15, "1.25 eV": 15, "1.5 eV": 20, "2 eV": 24, "3 eV": 23, "5 eV": 5.6}, "colour_CIELAB": {"L*": 79, "a*": -2, "b*": 0, "C*": 2}, "sunlight_absorbed_by_an_opaque_piece_percent": 47, "daylight_through_a_10_nm_film_percent": 16, "absorption_of_a_small_sphere_in_water_um2_per_um3": {"400 to 700 nm": 9.5, "700 to 1350 nm": 4.4}, "mean_interband_ε2_from_800_to_2500_nm": 15}, "ground_state": {"method": "r²SCAN", "program": "dft", "energy_above_hull_meV_per_atom": 0, "magnetic_order": "ferromagnetic"}, "notes_on_the_results": {"notes": ["The mean ε₁ first rises through zero at 0.86 eV, but with an ε₂ of 18 that is too damped to count as a plasmon. The lowest zero that is sharp, or has little loss, is the plasmon at 19.03 eV.", "Up to 8 eV, the mean ε₂ of the transitions between bands has a local peak of 29 at 2.2 eV. It is already over 1 at 0.3 eV, the lowest energy that is looked at, so no onset is given. A clear window, in which it stays under 1 just above the plasmon, is looked for only where the plasmon lies under 5 eV.", "Between 0.5 and 5 eV, a small sphere of it in water absorbs with its most prominent peak at 0.96 eV, where its cross-section for each volume is 5.0 μm² per μm³ and ε is 3.9 + 17i. By 5 eV that cross-section has risen further, to 82. The sphere's plasmon needs ε₁ near −3.5 and a small ε₂."]}, "run_times": {"this_property": ["r²SCAN single point with independent-particle optics (4 atoms, 16×16×16 k-mesh, 63 bands, k·p interpolation between the k-points, spin-polarised): 1.8 min on 4 vCPUs (AMD EPYC)."]}}